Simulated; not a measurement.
{"step": "SiH2N(C(CH3)(NCH(CH3)2))(CH(CH3)2)* → SiHN(C(CH3)(NCH(CH3)2))(CH(CH3)2)* + H*", "face": "Cu(111)", "about": "Part of a network of reactions for the thermal atomic layer deposition of Cu on itself. The slab was cut from the crystal at rev-vdW-DF2's lattice (a = 3.608 Å), and is 6.2 Å thick, with its lowest 50% of atoms held. In rev-vdW-DF2's tests of this slab with Cl, CO and an adatom, a finer k-mesh than the energies' moved an energy of adsorption by up to 0.02 eV (1.4%), a wider cell (where the site was the same) by 0.03 eV (2.2%), and more held layers by 0.04 eV (3.0%), where the percentages are of those energies' mean size.", "method": "Plane-wave PAW DFT in our DFT code. rev-vdW-DF2 made the structures and vibrations, from starts that learned potentials proposed, and r²SCAN+rVV10, optB88-vdW and RPBE are single points on those structures. optB88-vdW is close kin to rev-vdW-DF2, so their agreement shows little, and RPBE has no dispersion, so it binds large fragments too weakly. A star marks what is adsorbed. Each fragment is alone in its cell on a clean face, where a film that grows is crowded and rough. Energies are electronic, with no zero-point energy unless they say so. The slab is Cu100, with its lowest 50 atoms held, in a cell of 1.41 nm² by 25 Å, with a dipole correction. Its k-mesh is 2×2 shifted for structures and 3×3 shifted for energies, which are extrapolated from a Gaussian smearing of 0.2 eV. Each energy had a search for lower electronic states. rev-vdW-DF2's also tested for a magnet, and the other methods have spin only where it found one. Wavenumbers are with the slab held still, so by the reduced mass the stretch of a bond to one of its atoms is too low, by up to about half where that atom is much the lighter. Reactants and products are each at their lowest found, and apart, from runs that aren't among those timed here. Atoms count as bonded within 1.22 times the sum of their covalent radii plus 0.1 Å, and hollows of different stacking aren't told apart.", "search": "The learned potential PET-MAD began 18 scans and 40 guesses with the bonds half made, and refined the lowest, which it also tried at 24 other places. Another learned potential climbed from 32 copies of the lowest tops. DFT tried 4 of the lowest paths, and a lower one may exist. Moves between sites and conformers are taken to be faster than the step. One calculator jumped between all these structures, which is the likely cause of any warning on its trajectory's energy.", "known_errors": ["Against 15 barriers of small molecules on Ru, Rh, Ir and NiAl, derived from measurements (three are those of functionals that match molecular beams, one of them RPBE), the mean absolute error was 0.41 eV (46% of the mean size) in rev-vdW-DF2, 0.50 (55%) in r²SCAN+rVV10, 0.35 (39%) in optB88-vdW and 0.16 (18%) in RPBE. On average rev-vdW-DF2 put the 7 from the gas 0.56 eV (77%) too low, the 5 splittings on the surface 0.29 eV (31%) too low and the 3 recombinations 0.28 eV (22%) too high. In rev-vdW-DF2, 29 differences between them of over 0.2 eV (0.87 on average) were 58% off, and 86% had the right sign. So rev-vdW-DF2 missed our pass mark (0.2 eV and 25%, with differences under 50% off and 85% right in sign). RPBE met it. Trends between faces are barely tested. No measured case had a halogen, a precursor or a large ligand, or was on Mo or a silicide.", "A random 162 steps were searched again on PET-MAD alone, about three times as hard and from another seed. In rev-vdW-DF2 its top was over 0.1 eV lower (about 14% of a typical barrier) in 24, and that much higher in 11. Only 10 of the lower ones were converged saddles that lead to the products, and those were at most 0.5 eV lower.", "As a test of the program alone, VASP made r²SCAN+rVV10 single points on the same structures for 1099 steps of smaller fragments without spin. Its barriers differed from our DFT code's by a mean 0.004 eV (0.6% of their mean size), and by at most 0.03."], "outcome": "The top is a saddle that was converged on DFT's forces, with a negative curvature along its mode. DFT relaxations from its two sides gave the structures before and after it. Those could stop at 0.05 eV/Å, so either may be a shelf and no true minimum.", "top_above_the_reactants_eV": {"rev-vdW-DF2": 0.5, "r²SCAN+rVV10": 0.4, "optB88-vdW": 0.6, "RPBE": 0.73, "range": "0.33 eV, 59% of their mean size (0.20 eV without RPBE)"}, "reaction_energy_eV": {"rev-vdW-DF2": 0.17, "r²SCAN+rVV10": 0.03, "optB88-vdW": 0.28, "RPBE": 0.03, "range": "0.25 eV, 196% of their mean size (0.25 eV without RPBE)", "signs": "too near zero to tell"}, "rates": {"about": "By transition-state theory, at kT/h over the highest in free energy of the top and the two sides, with no tunnelling, diffusion or count of equivalent paths. Where two fragments meet, a constant is per site, and is to be multiplied by both coverages. The adsorbate's atoms vibrate harmonically on a rigid slab, with imaginary modes and those under 50 cm⁻¹ raised to that, which understates the entropy of what is loosely bound.", "°C": [200, 300, 400], "forward": {"rev-vdW-DF2_zero_point_change_to_the_top_eV": -0.11, "rev-vdW-DF2_prefactor_over_the_top_at_300_°C_per_s": "6.0e+12", "log10_rate_constant_per_s": {"rev-vdW-DF2": [8.5, 9.3, 9.9], "r²SCAN+rVV10": [9.6, 10.2, 10.7], "optB88-vdW": [7.5, 8.5, 9.2], "RPBE": [6.1, 7.3, 8.2], "range": [3.5, 2.9, 2.5], "range_without_RPBE": [2.1, 1.7, 1.5]}}, "backward": {"rev-vdW-DF2_zero_point_change_to_the_top_eV": -0.08, "rev-vdW-DF2_prefactor_over_the_top_at_300_°C_per_s": "1.9e+13", "log10_rate_constant_per_s": {"rev-vdW-DF2": [10.5, 11.1, 11.5], "r²SCAN+rVV10": [10.1, 10.8, 11.2], "optB88-vdW": [10.6, 11.2, 11.6], "RPBE": [6.5, 7.8, 8.7], "range": [4.1, 3.4, 2.9], "range_without_RPBE": [0.5, 0.4, 0.4]}}}, "in_rev-vdW-DF2": {"apart": {"SiH2N(C(CH3)(NCH(CH3)2))(CH(CH3)2)*": "N to 1 Cu; Si to 3 Cu", "SiHN(C(CH3)(NCH(CH3)2))(CH(CH3)2)*": "N to 1 Cu; Si to 4 Cu; H to 1 Cu", "H*": "H to 3 Cu"}, "along_the_path": {"before": {"eV_against_the_top_on_the_structures_mesh": -0.42, "parting_Si18–H20_Å": 1.58, "bonded": "N to 1 Cu; Si to 3 Cu; H to 1 Cu"}, "top": {"eV_against_the_top_on_the_structures_mesh": 0.0, "parting_Si18–H20_Å": 2.2, "bonded": "N to 1 Cu; Si to 3 Cu; H to 1 Cu"}, "after": {"eV_against_the_top_on_the_structures_mesh": -0.17, "parting_Si18–H20_Å": 3.04, "bonded": "N to 1 Cu (×2); Si to 3 Cu; H to 3 Cu"}}, "at_the_top": {"bonds_to_the_slab_Å": {"N6–Cu(s)": [2.07], "Si18–Cu(s)": [2.25, 2.29, 2.68], "H20–Cu(s)": [1.6]}, "own_bonds_Å": {"C1–C5": 1.51, "C5–N6": 1.3, "N6–C7": 1.49, "C7–C9": 1.53, "C7–C13": 1.53, "C5–N17": 1.42, "N17–Si18": 1.85, "Si18–H19": 1.51, "N17–C21": 1.51, "C21–C23": 1.52, "C21–C27": 1.53}, "bader_charge_e": -0.05, "bader_charges_e": {"C1": 0.02, "C5": 0.97, "N6": -1.1, "C7": 0.31, "C9": 0.02, "C13": 0.02, "N17": -1.34, "Si18": 1.51, "C21": 0.29, "C23": 0.01, "C27": 0.02}, "work_function_eV": {"clean": 5.04, "with_it": 3.78}, "d_band_centre_of_the_bonded_atoms_when_clean_eV": -2.45, "largest_move_of_a_slab_atom_Å": 0.22, "wavenumbers_cm-1": "548i 40 55 58 65 78 101 115 133 147 159 175 181 199 216 223 236 265 281 299 306 313 357 368 404 427 452 514 536 553 573 703 752 772 799 853 890 900 903 927 933 964 994 1017 1103 1112 1118 1121 1146 1153 1201 1282 1296 1320 1342 1348 1350 1357 1370 1371 1416 1419 1421 1427 1435 1435 1440 1444 1448 1452 1457 1565 2046 2722 2800 2917 2932 2936 2945 2959 2988 2995 3000 3003 3009 3016 3019 3025 3037 3124", "structure_Å": "C1 0.00 0.00 4.53; H2 1.06 -0.16 4.79; H3 -0.58 -0.82 4.95; H4 -0.32 0.93 5.01; C5 -0.11 0.10 3.03; N6 -0.77 -0.73 2.28; C7 -1.53 -1.88 2.84; H8 -1.96 -2.36 1.93; C9 -2.77 -1.45 3.64; H10 -2.53 -1.04 4.64; H11 -3.34 -0.70 3.08; H12 -3.42 -2.33 3.78; C13 -0.66 -2.96 3.48; H14 -0.27 -2.70 4.47; H15 0.19 -3.19 2.82; H16 -1.25 -3.88 3.57; N17 0.67 1.11 2.41; Si18 2.28 0.46 1.79; H19 2.95 -0.08 3.03; H20 2.23 -1.67 1.24; C21 0.70 2.49 3.03; H22 1.07 3.11 2.18; C23 -0.70 3.01 3.35; H24 -1.13 2.57 4.26; H25 -0.66 4.10 3.48; H26 -1.39 2.80 2.51; C27 1.70 2.71 4.16; H28 2.71 2.36 3.88; H29 1.78 3.79 4.35; H30 1.42 2.22 5.10; Cu(s) -0.82 -0.72 0.21; Cu(s) 0.46 1.47 0.11; Cu(s) 1.78 -0.82 -0.04; Cu(s) 3.11 1.55 0.01"}}, "notes": ["Whatever has over nine atoms other than H is in a wider cell than the rest. Each energy is taken against its own cell's clean slab."], "run_times": ["a search for a fragment's poses with the learned potential PET-MAD (130 atoms): 1,017 s on 16 vCPUs (AMD EPYC).", "a search for a step's saddles with the learned potential PET-MAD (130 atoms): 959 s on 16 vCPUs (Intel Xeon).", "rev-vdW-DF2 search for a saddle and its ends in our DFT code, with the learned potential PET-MAD choosing the steps, 2 runs (130 atoms): 981 to 1,476 s each on 16 vCPUs (AMD EPYC).", "rev-vdW-DF2 relaxation of a slab in our DFT code (100 atoms): 52 s on 16 vCPUs (AMD EPYC).", "rev-vdW-DF2 single point on a slab in our DFT code, with a search for lower electronic states, 3 runs (100 to 130 atoms): 39 to 854 s each on 16 vCPUs (AMD EPYC, Intel Xeon).", "r²SCAN+rVV10 single point on a slab in our DFT code, with a search for lower electronic states, 2 runs (100 to 130 atoms): 264 to 800 s each on 16 vCPUs (AMD EPYC, Intel Xeon).", "optB88-vdW single point on a slab in our DFT code, with a search for lower electronic states, 2 runs (100 to 130 atoms): 132 to 194 s each on 16 vCPUs (AMD EPYC, Intel Xeon).", "RPBE single point on a slab in our DFT code, with a search for lower electronic states, 2 runs (100 to 130 atoms): 118 to 394 s each on 16 vCPUs (Intel Xeon).", "searches for saddles and their ends with a learned potential, and not DFT (130 atoms): 25 s on one shared H100.", "rev-vdW-DF2 force constants of an adsorbate by finite differences in our DFT code, 5 runs (130 atoms): 1,364 to 5,111 s each on 16 vCPUs (AMD EPYC, Intel Xeon)."]}